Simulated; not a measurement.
{"material": "P4/nmm BiOCl(001) on Pm-3m NiAl(110)", "what": "A dielectric film's permittivity, and the inverse capacitance of its ideal interface, calculated in r²SCAN+rVV10", "check_against_measurements": "The interface capacitance from this method failed its check against measurements, so it is only an ideal, abrupt interface's and shouldn't be taken for a real device's. On six measured capacitors it did worse than guessing, being about 60 m²/F too low for two of amorphous Al₂O₃, for which sapphire stood in, and from 7 too low to 9 too high for the others. The permittivities were far better than guessing, but also missed the bars that were set beforehand: the static one through a few crystals with soft modes, and the electronic one narrowly.", "cell": {"method": "Both lattices are from r²SCAN+rVV10 in VASP, and the electrode is strained to fit the film. This is the pair's smallest fit, whose faces needn't be those that would grow. The learned potential PET-MAD, with D3's dispersion, relaxed 32 placings and chose the endings and how the two lie. r²SCAN+rVV10 in our DFT code then relaxed the stack to 0.01 eV/Å, within any symmetry that it nearly had, and with the electrode's last 3 Å held where that potential left it. The DFT runs have no spin. It wasn't searched for unstable modes, and nothing tests whether the two would react.", "film": {"bulk_lattice_lengths_A": [3.893, 3.893, 7.352], "atoms": 90, "thickness_between_outer_atoms_A": 34.7, "plane_at_the_interface_before_relaxing": "3 Cl"}, "electrode": {"bulk_lattice_lengths_A": [2.857, 2.857, 2.857], "atoms": 40, "thickness_between_outer_atoms_A": 8.3, "plane_at_the_interface_before_relaxing": "4 Ni and 4 Al", "strain_in_the_plane": "+2.2% and −3.7%"}, "shortest_distance_across": "3.20 Å, from the electrode's Al to the film's Cl"}, "with_frozen_ions": {"method": "r²SCAN+rVV10, with electrons and then holes drawn in by a charged sheet over the film. The ions are frozen.", "program": "our DFT code", "no_value": "The gate changed the filling of the film's own levels by more than our limit, which is 2% of the added carriers, with both electrons and holes. That says nothing of a real stack's leakage, since this functional's gaps are too narrow and the levels may belong to the film's cut faces."}, "bulk_crystal": {"method": "The dielectric response of the film's bulk crystal in r²SCAN+rVV10, along the film's normal, at 0 K and in a fixed cell", "program": "our DFT code", "known_error": "Against measurements, the electronic value was 5% too high on average (41 crystals). The static one was a median of 5% off (43), but up to 60% too high where a mode is soft, and over three times too high in rutile.", "pressure_at_this_lattice_GPa": -0.1, "static_permittivity": 11.8, "electronic_permittivity": 4.77}, "structure": {"about": "As relaxed above. The first 90 atoms are the film's.", "cell_in_the_plane_A": [[3.893, 0.0], [0.0, 11.679]], "symbols": "Cl Bi O O Bi Cl Cl Bi O O Bi Cl Cl Bi O O Bi Cl Cl Bi O O Bi Cl Cl Bi O O Bi Cl Cl Bi O O Bi Cl Cl Bi O O Bi Cl Cl Bi O O Bi Cl Cl Bi O O Bi Cl Cl Bi O O Bi Cl Cl Bi O O Bi Cl Cl Bi O O Bi Cl Cl Bi O O Bi Cl Cl Bi O O Bi Cl Cl Bi O O Bi Cl Ni Al Ni Al Ni Al Ni Al Ni Al Ni Al Ni Al Ni Al Ni Al Ni Al Ni Al Ni Al Ni Al Ni Al Ni Al Ni Al Ni Al Ni Al Ni Al Ni Al", "positions_A": "1.95 -0.01 52.11; 3.89 1.94 50.75; 3.89 -0.01 49.50; 1.95 1.94 49.50; 1.95 -0.01 48.24; 0.00 1.94 46.91; 1.95 -0.01 44.71; 0.00 1.94 43.38; 0.00 -0.01 42.13; 1.95 1.94 42.13; 1.95 -0.01 40.88; 0.00 1.94 39.55; 1.95 -0.01 37.35; 0.00 1.94 36.02; 0.00 -0.01 34.77; 1.95 1.94 34.77; 1.95 -0.01 33.52; 0.00 1.94 32.18; 1.95 -0.01 29.98; 0.00 1.94 28.66; 0.00 -0.01 27.40; 1.95 1.94 27.40; 1.95 -0.01 26.15; 0.00 1.94 24.81; 1.95 -0.01 22.61; 3.89 1.94 21.29; 0.00 -0.01 20.04; 1.95 1.94 20.04; 1.95 11.67 18.79; 0.00 1.95 17.43; 1.95 3.88 52.11; 3.89 5.83 50.75; 3.89 3.88 49.50; 1.95 5.83 49.50; 1.95 3.88 48.24; 0.00 5.83 46.91; 1.95 3.88 44.71; 0.00 5.83 43.38; 0.00 3.88 42.13; 1.95 5.83 42.13; 1.95 3.88 40.88; 0.00 5.83 39.55; 1.95 3.88 37.35; 0.00 5.83 36.02; 0.00 3.88 34.77; 1.95 5.83 34.77; 1.95 3.88 33.52; 0.00 5.83 32.18; 1.95 3.88 29.98; 0.00 5.83 28.66; 0.00 3.88 27.40; 1.95 5.83 27.40; 1.95 3.88 26.15; 0.00 5.83 24.81; 1.95 3.88 22.61; 3.89 5.83 21.29; 0.00 3.88 20.04; 1.95 5.83 20.04; 1.95 3.88 18.79; 0.00 5.82 17.43; 1.95 7.78 52.11; 3.89 9.72 50.75; 3.89 7.78 49.50; 1.95 9.72 49.50; 1.95 7.78 48.24; 0.00 9.72 46.91; 1.95 7.78 44.71; 0.00 9.72 43.38; 0.00 7.78 42.13; 1.95 9.72 42.13; 1.95 7.78 40.88; 0.00 9.72 39.55; 1.95 7.78 37.35; 0.00 9.72 36.02; 0.00 7.78 34.77; 1.95 9.72 34.77; 1.95 7.78 33.52; 0.00 9.72 32.18; 1.95 7.78 29.98; 0.00 9.72 28.66; 0.00 7.78 27.40; 1.95 9.72 27.40; 1.95 7.78 26.15; 0.00 9.72 24.81; 1.95 7.78 22.61; 3.89 9.72 21.29; 0.00 7.78 20.04; 1.95 9.72 20.04; 1.95 7.78 18.79; 0.00 9.72 17.45; 1.95 3.88 6.17; 0.00 5.34 6.00; 0.00 3.88 8.13; 1.95 5.34 8.08; 1.95 3.88 10.11; 0.00 5.34 10.11; 0.00 3.88 12.09; 1.95 5.34 12.14; 1.95 3.88 14.02; 3.89 5.34 14.26; 1.95 6.80 6.17; 0.00 8.26 6.00; 0.00 6.80 8.13; 1.95 8.26 8.08; 1.95 6.80 10.11; 0.00 8.26 10.11; 3.89 6.80 12.09; 1.95 8.26 12.13; 1.95 6.81 14.02; 3.89 8.26 14.22; 1.95 9.72 6.17; 0.00 11.18 6.00; 0.00 9.72 8.13; 1.95 11.18 8.08; 1.95 9.72 10.11; 3.89 11.18 10.11; 3.89 9.72 12.09; 1.95 11.18 12.13; 1.95 9.72 14.01; 3.89 11.19 14.22; 1.95 0.96 6.17; 0.00 2.42 6.00; 0.00 0.96 8.13; 1.95 2.42 8.08; 1.95 0.97 10.11; 0.00 2.43 10.11; 3.89 0.97 12.09; 1.95 2.43 12.14; 1.95 0.96 14.02; 3.89 2.43 14.26"}, "run_times": ["structure search with the learned potential PET-MAD and D3 (130 atoms): 287 s on 16 vCPUs (AMD EPYC).", "r²SCAN+rVV10 relaxation of the stack in our DFT code (130 atoms): 571 s on 16 vCPUs (AMD EPYC).", "r²SCAN+rVV10 gating of the stack with frozen ions in our DFT code, 2 runs (130 atoms): 558 to 659 s each on 16 vCPUs (AMD EPYC).", "r²SCAN+rVV10 dielectric response of the bulk crystal in our DFT code (6 atoms): 39 s on 16 vCPUs (AMD EPYC)."]}